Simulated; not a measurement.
{"formula": "ZnNi2F6", "space_group": "P4_2/mnm", "property": "electronic permittivity and Born charges", "method": {"name": "HSE06 perturbation theory, with the ions held, on the structure from r²SCAN+U (U = 2.4 eV on Ni), in its magnetic order", "program": "dft", "known_error": "In our tests of HSE06 on 15 magnetic insulators, beside four in which it gave no value or didn't finish, the electronic permittivity was typically 6% from the measured one, and no crystal's mean error was much over 10%, except in two compounds of Eu, whose values were 20 and 51% too high."}, "notes": ["The indices and the reflectance, at normal incidence, hold well below the gap and above the vibrations, and the polarisability is by Clausius and Mossotti's relation. A single permittivity is a mean over directions, and the single index and the reflectance follow from the mean electronic permittivity. The principal indices are listed lowest first, and the birefringence is their spread.", "Tensors have x along a and y in the plane of a and b, and a Born tensor is that of the atom at its site's listed position, with a row for each direction of the field. An element's sites are numbered in the structure's order.", "The structure's stability wasn't tested in HSE06.", "The remaining notes are on the crystal's structure and ground state.", "In our tests on five chlorides and bromides, the gap in r²SCAN with a U was up to 1.5 eV too narrow. We have tested no fluoride, whose gap may be several eV too narrow.", "r²SCAN+U can choose the wrong magnetic order, or give one to a crystal that really has none."], "values": {"electronic_permittivity": 2.4, "refractive_index": 1.55, "principal_refractive_indices": [1.536, 1.536, 1.571], "birefringence": 0.035, "reflectance_below_the_gap": 0.046, "electronic_polarisability_Å3_per_formula_unit": 7.7, "electronic_permittivity_tensor": [[2.36, 0, 0], [0, 2.36, 0], [0, 0, 2.47]], "born_charges_e": [{"site": "Zn", "mean": 2.33, "tensor": [[2.26, 0.15, 0], [0.15, 2.26, 0], [0, 0, 2.46]]}, {"site": "Ni", "mean": 2.16, "tensor": [[2.08, 0.17, 0], [0.17, 2.08, 0], [0, 0, 2.31]]}, {"site": "F1", "mean": -1.11, "tensor": [[-1.05, -0.41, 0], [-0.41, -1.05, 0], [0, 0, -1.23]]}, {"site": "F2", "mean": -1.11, "tensor": [[-1.08, -0.44, 0.02], [-0.44, -1.08, 0.02], [0.03, 0.03, -1.16]]}]}, "structure": {"cell": {"a": 4.675, "c": 9.289}, "sites": [["Zn", "2a", 0, 0, 0], ["Ni", "4e", 0, 0, 0.3332], ["F", "4f", 0.305, 0.305, 0], ["F", "8j", 0.3027, 0.3027, 0.3322]], "relaxed_in": "r²SCAN+U (U = 2.4 eV on Ni)", "starting_structure": "a calculated one from the Alexandria database"}, "ground_state": {"method": "r²SCAN+U", "program": "dft", "energy_above_hull_meV_per_atom": 1, "magnetic_order": "antiferromagnetic"}, "run_times": {"this_property": ["HSE06 single point (18 atoms, 18 k-points, spin-polarised): 26 s on 16 vCPUs (Intel Xeon).", "HSE06 DFPT permittivity and Born charges with their ground state (18 atoms, 18 k-points, further k-points of its own for the field's response, spin-polarised): 2.1 min on 16 vCPUs (AMD EPYC).", "Together these used 41 vCPU-minutes."]}}